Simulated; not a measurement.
{"formula": "Sr2PdPtZn", "space_group": "Imm2", "property": "relaxed structure and formation energy", "method": {"name": "r²SCAN", "program": "our DFT code", "known_error": "On alloys and other crystals with few anions or none in our tests, it missed measured formation enthalpies by 0.05 eV per atom and volumes by 1.5% on average. Its competing phases and elements may have used one too. Put on one zero, their energies agreed within 0.13 meV per atom in nine of ten, but about one magnetic run in fifty ended in another state."}, "notes": ["A learned potential took the relaxation's first steps, and DFT finished it. No distortion of lower symmetry was looked for, except any that an order of spins or orbitals brings, so the crystal may be unstable against one.", "The values with spin–orbit coupling rest on a further run, with no atom moved. All the others leave it out. In our tests on six compounds, our DFT code and VASP differed by 0.01 eV per atom on average in the coupling's effect on the formation energy.", "The hull is built from a list of measured and predicted phases of these elements, in the same method. Most of those were relaxed by a learned potential and then loosely by DFT, which in a few left the potential's cell as it was.", "In our tests the cohesive energies of 22 transition metals missed by 0.4 eV per atom on average, and a compound carries its elements' errors in proportion.", "The states at the Fermi level are averaged over about 0.1 eV.", "Our list of phases has no other structure of this formula, so none was compared."], "structure": {"cell": {"a": 4.356, "b": 9.319, "c": 5.831}, "sites": [["Sr", "4d", 0, 0.3051, 0], ["Pd", "2a", 0, 0, 0.2483], ["Pt", "2a", 0, 0, 0.7506], ["Zn", "2b", 0, 0.5, 0.4936]], "relaxed_in": "r²SCAN", "before_relaxation": {"source": "a calculated one from the Open Quantum Materials Database", "space_group": "Imm2", "cell": {"a": 4.406, "b": 9.359, "c": 5.865}, "sites": [["Sr", "4d", 0, 0.3043, 0], ["Pd", "2a", 0, 0, 0.251], ["Pt", "2a", 0, 0, 0.7485], ["Zn", "2b", 0, 0.5, 0.4945]]}}, "values": {"formation_energy_eV_per_atom": -0.729, "energy_above_hull_meV_per_atom": 0, "cohesive_energy_eV_per_atom": 3.7, "band_gap_eV": 0.0, "states_at_fermi_level_per_eV_per_atom": 0.45, "unenhanced_sommerfeld_coefficient_mJ_per_K2_per_mol_of_atoms": 1.05, "density_g_per_cm3": 7.61, "volume_Å3_per_atom": 23.67, "magnetic_order": "none", "formation_energy_with_spin_orbit_eV_per_atom": -0.71, "band_gap_with_spin_orbit_eV": 0.0, "states_at_fermi_level_with_spin_orbit_per_eV_per_atom": 0.46, "dimensions_of_bonding": 3, "is_polar": true, "nearest_neighbours_Å": {"Pt–Zn": 2.6, "Pd–Zn": 2.64, "Sr–Pt": 3.19}, "neighbours": {"Sr": "3 Pt at 3.19 Å, 3 Pd at 3.19 Å, 4 Zn (1 at 3.40, 1 at 3.47 and 2 at 3.58 Å) and 5 Sr (1 at 3.63 and 4 at 3.78 Å)", "Pd": "2 Zn at 2.64 Å (111° apart), 2 Pt at 2.90 and 2.93 Å and 6 Sr at 3.19 Å", "Pt": "2 Zn at 2.60 Å (114° apart), 2 Pd at 2.90 and 2.93 Å and 6 Sr at 3.19 Å", "Zn": "2 Pt at 2.60 Å, 2 Pd at 2.64 Å and 8 Sr (2 at 3.40, 2 at 3.47 and 4 at 3.58 Å) [icosahedron]"}, "lowest_mixture_of_other_formulas": [{"formula": "Sr2Pd2Zn", "space_group": "Immm", "share_of_atoms": 0.5, "formation_energy_eV_per_atom": -0.606, "structure_is_from": "OQMD"}, {"formula": "Sr2Pt2Zn", "space_group": "Immm", "share_of_atoms": 0.5, "formation_energy_eV_per_atom": -0.839, "structure_is_by_analogy": true}], "energy_above_that_mixture_meV_per_atom": -6}, "notes_on_the_results": {"notes": ["The formation energy is relative to fcc Sr (ferromagnetic in r²SCAN, unlike the real metal; the moments lower it by about 8 meV per atom), fcc Pd (ferromagnetic in r²SCAN, unlike the real metal; the moments lower it by about 10 meV per atom), fcc Pt and hcp Zn.", "The relaxed crystal is itself among the listed phases, one from OQMD.", "No lower state came from starting with parallel spins."]}, "run_times": {"relaxation_and_ground_state": ["The learned potential PET-MAD, first guess at the structure, which DFT may not use (5 atoms): 11 s on 4 vCPUs (Intel Xeon).", "Our DFT code, r²SCAN single point, 5 runs (5 atoms): from 12 s (256 k-points, light settings) to 25 s (784 k-points) on 4 vCPUs (AMD EPYC), summing to 86 s.", "Our DFT code, r²SCAN relaxation (5 atoms, 320 k-points, 4 steps): 26 s on 4 vCPUs (AMD EPYC).", "Our DFT code, r²SCAN relaxation (5 atoms, 784 k-points, 4 steps): 22 s on 16 vCPUs (AMD EPYC).", "Our DFT code, r²SCAN single point with band energies (5 atoms, 432 k-points, bands at 322 k-points): 34 s on 4 vCPUs (AMD EPYC).", "Our DFT code, r²SCAN single point with density of states (5 atoms, 245 k-points, 1,960-point k-mesh for the density of states): 21 s on 4 vCPUs (AMD EPYC).", "Our DFT code, r²SCAN+SOC single point with density of states (5 atoms, 245 k-points, 1,960-point k-mesh for the density of states): 37 s on 16 vCPUs (AMD EPYC).", "Together these used 28 vCPU-minutes."]}}